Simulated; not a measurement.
{"formula": "CaZn4", "space_group": "I4/mmm", "property": "plasma frequency and Fermi velocity", "method": {"name": "r²SCAN", "program": "The DFT code and BoltzTraP2 26.3.1", "known_error": "In our tests on 28 metals, its plasma frequencies missed the measured ones by 13% in the median and were mostly too high, most of all in the magnets Fe and FeSn, at 1.7 and 2.6 times the measured."}, "notes": ["BoltzTraP2 interpolated the bands from 1391 irreducible k-points. The sums over the Fermi surface are at 300 K, without spin–orbit coupling. The plasma frequency is Drude's, unscreened. All electrons are taken to have one mean free path λ, which isn't calculated. Correlations that make electrons heavier are left out."], "structure": {"cell": {"a": 4.138, "c": 10.801}, "sites": [["Ca", "2a", 0, 0, 0], ["Zn", "4d", 0, 0.5, 0.25], ["Zn", "4e", 0, 0, 0.3851]], "relaxed_in": "r²SCAN", "starting_structure": "a calculated one from the Alexandria database"}, "values": {"plasma_frequency_eV": 7.31, "rms_fermi_velocity_1e5_m_per_s": 8.99, "resistivity_times_mean_free_path_1e-16_ohm_m2": 8.75, "lowest_plasma_frequency_eV": 6.9, "highest_plasma_frequency_eV": 7.5, "resistivity_times_mean_free_path_along_best_axis_1e-16_ohm_m2": 8.06, "resistivity_times_mean_free_path_along_worst_axis_1e-16_ohm_m2": 10.6}, "ground_state": {"method": "r²SCAN", "program": "dft", "energy_above_hull_meV_per_atom": 24, "magnetic_order": "none"}, "notes_on_the_results": {"notes": ["The plasma frequency is 7.50 eV in the ab plane and 6.90 along c, with a root mean square of 7.31. On their own k-mesh, these sums have 0.47 states per eV and atom at the Fermi level.", "The resistivity times λ is 8.06 × 10⁻¹⁶ Ω m² in the ab plane and 10.6 along c, with a harmonic mean of 8.75."]}, "run_times": {"this_property": ["r²SCAN single point with band energies, 5 runs (5 atoms, 512 k-points): from 7 s (bands at 89 k-points) to 21 s (bands at 320 k-points) on 4 vCPUs (AMD EPYC), summing to 74 s.", "r²SCAN single point with band energies, 2 runs (5 atoms, 512 k-points): 6 s (bands at 525 k-points) and 10 s (bands at 1,391 k-points) on 16 vCPUs (AMD EPYC).", "BoltzTraP2, band interpolation and Boltzmann transport, 4 runs (5 atoms, 5 bands): from 9 s (210 irreducible k-points) to 24 s (1,391 irreducible k-points) on 4 vCPUs, summing to 57 s.", "Together these used 13 vCPU-minutes."]}}